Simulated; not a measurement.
{"formula": "MgNi2Pd8", "space_group": "P-1", "property": "relaxed structure and formation energy", "method": {"name": "r²SCAN", "program": "dft", "known_error": "On magnetic metals in our tests, it missed measured formation enthalpies by 0.08 eV per atom and volumes by 2% on average. Its competing phases and elements may have used any of our builds. Put on one zero, their energies agreed within 0.13 meV per atom in nine of ten, but about one magnetic run in fifty ended in another state."}, "notes": ["A learned potential took the relaxation's first steps, and DFT finished it. No distortion of lower symmetry was looked for, except any that an order of spins or orbitals brings, so the crystal may be unstable against one.", "The hull is built from a list of measured and predicted phases of these elements, in the same method. Most of those were relaxed by a learned potential and then loosely by DFT, which in a few left the potential's cell as it was.", "In our tests the cohesive energies of 22 transition metals missed by 0.4 eV per atom on average, and a compound carries its elements' errors in proportion.", "The states at the Fermi level are averaged over about 0.1 eV.", "A label such as Pd1 counts that element's sites, in the structure's order.", "The formation energy is relative to hcp Mg, ferromagnetic fcc Ni and fcc Pd (ferromagnetic in r²SCAN, unlike the real metal; the moments lower that metal by about 10 meV per Pd atom).", "Our list of phases has no other structure of this formula, so none was compared.", "r²SCAN can give a metal moments that are too large, or that the real one lacks, and can choose the wrong order."], "values": {"formation_energy_eV_per_atom": -0.155, "energy_above_hull_meV_per_atom": 39, "cohesive_energy_eV_per_atom": 4.14, "band_gap_eV": 0.0, "states_at_fermi_level_per_eV_per_atom": 0.7, "unenhanced_sommerfeld_coefficient_mJ_per_K2_per_mol_of_atoms": 1.65, "density_g_per_cm3": 10.39, "volume_Å3_per_atom": 14.42, "magnetic_order": "ferromagnetic", "kind_of_order_is_decided_in_this_method": true, "net_moment_μB_per_formula_unit": 3.45, "dimensions_of_bonding": 3, "is_polar": false, "nearest_neighbours_Å": {"Ni–Pd": 2.59, "Mg–Pd": 2.75}, "neighbours": {"Mg": "12 Pd at 2.75 to 2.81 Å [cuboctahedron]", "Ni": "10 Pd at 2.59 to 2.85 Å and 2 Ni at 2.70 and 2.80 Å [cuboctahedron]", "Pd1": "2 Ni at 2.66 and 2.69 Å, 8 Pd at 2.71 to 2.89 Å and 2 Mg at 2.76 and 2.80 Å [cuboctahedron]", "Pd2": "4 Ni at 2.59 to 2.85 Å, 7 Pd at 2.65 to 2.81 Å and 1 Mg at 2.81 Å [cuboctahedron]", "Pd3": "3 Ni (1 at 2.62, 1 at 2.69 and 1 at 2.81 Å), 8 Pd at 2.65 to 2.81 Å and 1 Mg at 2.75 Å [cuboctahedron]", "Pd4": "1 Ni at 2.68 Å, 9 Pd at 2.73 to 2.79 Å and 2 Mg at 2.75 and 2.76 Å [cuboctahedron]"}, "shortest_distances_of_other_pairs_Å": {"Mg–Ni": 3.8}, "lowest_mixture_of_other_formulas": [{"formula": "MgPd7", "space_group": "Fm-3m", "share_of_atoms": 0.727, "formation_energy_eV_per_atom": -0.263, "structure_is_by_analogy": true}, {"formula": "Ni", "share_of_atoms": 0.151}, {"formula": "NiPd3", "space_group": "P4/mmm", "share_of_atoms": 0.121, "formation_energy_eV_per_atom": -0.023, "structure_is_by_analogy": true}], "energy_above_that_mixture_meV_per_atom": 39}, "structure": {"cell": {"a": 4.745, "b": 4.749, "c": 7.211, "alpha": 82.4, "beta": 88.93, "gamma": 80.09}, "sites": [["Mg", "1a", 0, 0, 0], ["Ni", "2i", 0.2791, 0.3615, 0.5487], ["Pd", "2i", 0.0841, 0.4409, 0.1949], ["Pd", "2i", 0.1821, 0.8807, 0.3744], ["Pd", "2i", 0.3735, 0.8324, 0.7223], ["Pd", "2i", 0.4535, 0.2806, 0.9065]], "relaxed_in": "r²SCAN", "before_relaxation": {"source": "a calculated one from the Alexandria database", "space_group": "P-1", "cell": {"a": 4.784, "b": 4.785, "c": 7.28, "alpha": 83.06, "beta": 89.22, "gamma": 80.09}, "sites": [["Mg", "1a", 0, 0, 0], ["Ni", "2i", 0.2716, 0.3682, 0.5474], ["Pd", "2i", 0.084, 0.4444, 0.1936], ["Pd", "2i", 0.1813, 0.8895, 0.3718], ["Pd", "2i", 0.3745, 0.8261, 0.7208], ["Pd", "2i", 0.4525, 0.2783, 0.9063]]}}, "run_times": {"relaxation_and_ground_state": ["The learned potential PET-OMat, first guess at the structure, which DFT may not use (11 atoms): 7 s on 4 vCPUs (Intel Xeon).", "r²SCAN single point (11 atoms, 60 k-points, spin-polarised): 52 s on 4 vCPUs (Intel Xeon).", "r²SCAN single point, 26 runs: from 11 s (11 atoms, 324 k-points, light settings) to 3.4 min (22 atoms, 308 k-points, spin-polarised) on 16 vCPUs, summing to 36 min.", "r²SCAN relaxation, 2 runs (spin-polarised): 81 s (11 atoms, 240 k-points, 6 steps) and 3.1 min (22 atoms, 308 k-points, 7 steps) on 16 vCPUs.", "r²SCAN single point with band energies, 2 runs (11 atoms, 616 k-points, bands at 338 k-points, spin-polarised): 1.8 to 2.0 min each on 16 vCPUs (Intel Xeon).", "Together these used 12 vCPU-hours."]}}